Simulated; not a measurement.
{"formula": "Sr5Ge2Te2", "space_group": "Cmce", "property": "electric field gradients and quadrupole couplings", "method": {"name": "r²SCAN+rVV10", "program": "dft", "known_error": "In our tests on 74 crystals, 83 quadrupole couplings of various elements lay typically 10% from the measured ones, and within 25% four times in five, though small ones can be far off."}, "notes": ["The gradients are for atoms at rest. Vzz is the tensor's principal value of largest size. A coupling is the size of eQVzz/h, for the isotope's tabulated quadrupole moment Q (Stone, IAEA, INDC(NDS)-0833, 2021). A site's number counts its element's sites in the structure's order.", "Spin–orbit coupling is left out, which can move the gradients at and beside Te. In our tests it moved some heavy elements' by next to nothing, and Bi's in Bi₂Se₃ by over half.", "The remaining notes are on the crystal's structure and ground state.", "Without spin–orbit coupling, a narrow gap in r²SCAN+rVV10 of a compound of Sb, Te, Hg or Tl can be too wide as well as too narrow."], "caution": "Some of these results are doubtful; see the notes after them.", "values": {"sites": {"Sr1": {"Vzz_1e21_V_per_m2": 5.2, "asymmetry": 0.04, "isotope": "87Sr", "quadrupole_coupling_size_MHz": 38.4, "highest_NQR_line_MHz": 6.39}, "Sr2": {"Vzz_1e21_V_per_m2": 1.48, "asymmetry": 0.44, "isotope": "87Sr", "quadrupole_coupling_size_MHz": 10.9, "highest_NQR_line_MHz": 1.79}, "Ge": {"Vzz_1e21_V_per_m2": 14.9, "asymmetry": 0.05, "Vzz_axis": "towards a neighbouring Ge", "isotope": "73Ge", "quadrupole_coupling_size_MHz": 70.7, "highest_NQR_line_MHz": 11.8}, "Te": {"Vzz_1e21_V_per_m2": 3.35, "asymmetry": 0.89}}}, "structure": {"cell": {"a": 16.608, "b": 8.407, "c": 8.417}, "sites": [["Sr", "4a", 0, 0, 0], ["Sr", "16g", 0.1302, 0.17, 0.3315], ["Ge", "8f", 0, 0.1153, 0.6149], ["Te", "8d", 0.2053, 0, 0]], "relaxed_in": "r²SCAN+rVV10", "starting_structure": "a guess, made by putting other elements into another crystal's structure, and relaxing or resizing it with learned potentials"}, "ground_state": {"method": "r²SCAN+rVV10", "program": "dft", "energy_above_hull_meV_per_atom": 0, "magnetic_order": "none"}, "notes_on_the_results": {"notes": ["Among the atoms of Ge, Vzz lies along 2 different directions.", "By Löwdin's projections, Ge's p orbital along the axis of Vzz holds 0.83 electrons, and the two across it 1.20 each on average. These counts move charge from anions to cations, so they compare only between sites with like neighbours, and to about 0.03 electron. In our tests such counts followed large changes of a gradient, but not always those of about 10%.", "Where the asymmetry is near 1, Vzz's sign and axis say little."]}, "run_times": {"this_property": ["r²SCAN+rVV10 single point with electric field gradients (18 atoms, 90 k-points): 15 s on 16 vCPUs (AMD EPYC).", "r²SCAN+rVV10 single point (18 atoms, 90 k-points): 20 s on 16 vCPUs (AMD EPYC).", "Together these used 9.3 vCPU-minutes."]}}